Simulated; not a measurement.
{"formula": "AuTeO4", "space_group": "C2/m", "property": "refractive index and optical absorption", "method": {"name": "r²SCAN by independent particles, moved to HSE06's gap, without excitons, local fields, phonons or spin–orbit coupling", "program": "dft", "known_error": "In our tests on 54 crystals with direct gaps over 1.2 eV, it missed the refractive index measured below the gap by 3% on average, while Abbe numbers were about a quarter too high, and absorption near the edge was often only half the measured."}, "notes": ["If p, d or f levels of Au and Te form a band edge, spin–orbit coupling mixes them, which can brighten a weak or forbidden transition, though not one that parity forbids.", "The onsets share the error of HSE06's gap. In our one test on a compound with trivalent Cu, Ag or Au, the mixed-valent AgO, HSE06's gap was a few tenths of an eV narrower than the measured one, though it often overstates other metals' gaps between d levels.", "Coordinates of k are in the reciprocal axes of the conventional cell."], "caution": "Some of these results are doubtful; see the notes after them.", "values": {"refractive_index_at_long_wavelengths": 2.38, "electronic_permittivity": 5.69, "refractive_index_at_589_nm": 2.33, "refractive_index_at_589_nm_by_polarisation": {"at 21° from c": 2.08, "at 61° from a": 2.34, "along b": 2.56}, "birefringence_at_long_wavelengths": 0.212, "birefringence_at_589_nm": 0.479, "abbe_number": null, "onset_of_direct_absorption_at_1_per_μm_eV": 1.5, "onset_above_band_gap_eV": 0.06, "onset_of_direct_absorption_at_10_per_μm_eV": 3.44, "direct_absorption_at_589_nm_per_μm": 3.9, "efficiency_of_an_ideal_solar_cell_0.5_μm_thick_by_direct_absorption_percent": 29.0}, "structure": {"cell": {"a": 7.222, "b": 11.765, "c": 4.743, "beta": 130.03}, "sites": [["Au", "2a", 0, 0, 0], ["Au", "2b", 0, 0.5, 0], ["Te", "4f", 0.25, 0.25, 0.5], ["O", "4g", 0, 0.1772, 0], ["O", "4h", 0, 0.3129, 0.5], ["O", "8j", 0.2467, 0.1169, 0.7145]], "relaxed_in": "r²SCAN", "starting_structure": "a guess, made by putting other elements into another crystal's structure, and relaxing or resizing it with learned potentials"}, "ground_state": {"method": "r²SCAN", "program": "dft", "energy_above_hull_meV_per_atom": 61, "magnetic_order": "none"}, "notes_on_the_results": {"notes": ["Every transition is moved up by 0.71 eV, which makes the least direct gap 1.50 eV, as in HSE06. The band gap in HSE06 is 1.43 eV, and without phonons nothing is absorbed between the two.", "The transition across r²SCAN's least direct gap, at a point near k = (0.21, 0, −0.17), is weak: its Kane energy 2|p|²/m is 0.22 eV, as a mean over polarisations. No transition at that point up to 3.0 eV higher has a mean Kane energy of 1 eV.", "The polarisations' onsets lie close together: their spread, from where one reaches 1 per μm to where all do, is 0.06 eV.", "Up to 8 eV, the mean ε₂, smoothed by 0.1 eV, has peaks of 1.3 at 1.7 eV, 6.2 at 4.7 eV and 3.7 at 6.3 eV.", "Light of 589 nm lies above the direct gap, so the index there is the real part of a complex one, which we haven't tested and which can change fast with the wavelength. The mean index rises by 0.0994 from 656 to 486 nm, for an Abbe number of 13.4, which doesn't count, since the crystal absorbs at or near those wavelengths.", "Sunlight (AM1.5G) offers 31.5 mA/cm² above the band gap of 1.43 eV, of which a film 500 nm thick on a mirror, with no reflection at its front, absorbs 27.8 by direct transitions. With only the radiative loss of a perfect absorber with that gap, a film's efficiency would be 29.0%.", "Spin–orbit coupling, which is left out, narrows the least direct gap by 0.10 eV, and may move the onsets by as much.", "In hindsight, the test on AgO probably shows no error of HSE06's.", "The remaining notes are on the crystal's structure and ground state.", "The crystal's relaxation began in space group P2_1/c with 24 atoms in the primitive cell, and ended within 0.03 Å of the higher symmetry of space group C2/m.", "In our tests on compounds of Rh, Ir, Pd, Pt or Au with oxygen or a halogen, so narrow a gap in r²SCAN was typically 45 to 65% narrower than HSE06's, which may itself be too wide."]}, "run_times": {"this_property": ["HSE06 single point with band energies (12 atoms, 112 k-points, bands at 8 k-points): 28 s on 16 vCPUs (AMD EPYC).", "r²SCAN single point with independent-particle optics (12 atoms, 216 k-points, 94 bands, k·p interpolation between the k-points): 60 s on 4 vCPUs (AMD EPYC).", "r²SCAN single point with independent-particle optics (12 atoms, 216 k-points, 1 k-point for the optics, 16 empty bands): 25 s on 4 vCPUs (AMD EPYC).", "Together these used 13 vCPU-minutes."]}}